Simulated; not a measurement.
{"formula": "LiBa3Os2O9", "space_group": "P6_3/mmc", "property": "plasma frequency and Fermi velocity", "method": {"name": "r²SCAN", "program": "The DFT code and BoltzTraP2 26.3.1", "known_error": "In our tests on 28 metals, its plasma frequencies missed the measured ones by 13% in the median and were mostly too high, most of all in the magnets Fe and FeSn, at 1.7 and 2.6 times the measured."}, "notes": ["BoltzTraP2 interpolated the bands from 312 irreducible k-points. The sums over the Fermi surface are at 300 K, without spin–orbit coupling. The plasma frequency is Drude's, unscreened. All electrons are taken to have one mean free path λ, which isn't calculated. Correlations that make electrons heavier are left out.", "These are the figures of the magnetic order that is given, and can change much with that order.", "The remaining notes are on the crystal's structure and ground state.", "A real form can lie above another if it is made at high pressure or temperature. DFT can also misrank two forms, as r²SCAN puts rutile above anatase, and hcp Co above bcc.", "Without a U, r²SCAN can turn an insulating oxide or halide with moments into a metal.", "The magnetic orders were compared without spin–orbit coupling, which is strong on Os, and can change which is lowest.", "r²SCAN can give a metal moments that are too large, or that the real one lacks, and can choose the wrong order."], "caution": "The crystal's structure or ground state is in some doubt; see the notes after the results.", "structure": {"cell": {"a": 5.82, "c": 14.042}, "sites": [["Li", "2a", 0, 0, 0], ["Ba", "2b", 0, 0, 0.25], ["Ba", "4f", "1/3", "2/3", 0.0867], ["Os", "4f", "1/3", "2/3", 0.6604], ["O", "6h", 0.5075, 0.015, 0.25], ["O", "12k", 0.1768, 0.3536, 0.588]], "relaxed_in": "r²SCAN", "starting_structure": "a measured one from the Crystallography Open Database"}, "values": {"plasma_frequency_eV": 0.59, "rms_fermi_velocity_1e5_m_per_s": 0.84, "resistivity_times_mean_free_path_1e-16_ohm_m2": 132, "lowest_plasma_frequency_eV": 0.47, "highest_plasma_frequency_eV": 0.77, "resistivity_times_mean_free_path_along_best_axis_1e-16_ohm_m2": 82.3, "resistivity_times_mean_free_path_along_worst_axis_1e-16_ohm_m2": 189, "spin_polarisation_of_current_percent": 100}, "ground_state": {"method": "r²SCAN", "program": "dft", "energy_above_hull_meV_per_atom": 15, "magnetic_order": "ferromagnetic"}, "notes_on_the_results": {"notes": ["The plasma frequency is 0.47 eV in the ab plane and 0.77 along c, with a root mean square of 0.59.", "The resistivity times λ is 189 × 10⁻¹⁶ Ω m² in the ab plane and 82.3 along c, with a harmonic mean of 132.", "The mean plasma frequency is 0.59 eV for the majority spin and 0.00 eV for the minority spin, which add in squares. In these sums the two spins have 0.26 and 0.00 states per eV and atom. With one relaxation time, the current's spin polarisation is 100%, in favour of the majority spin.", "The remaining notes are on the crystal's structure and ground state.", "The crystal lies 15 meV per atom above another structure of this formula, one from Alexandria in space group P-3m1.", "The Os ions lie on a symmetry axis and, by a rough count from the net moment, may have their d level partly filled. Uniform strains that split it led to no clearly lower state, but no run started from a Jahn–Teller distortion that alternates from ion to ion. So r²SCAN could have missed a gap that needs such a distortion, or an order of the orbitals or charges.", "The ground state's Fermi level lies about 0.3 eV below a gap of about 0.5 eV, with 2 holes between them for every 30 atoms."]}, "run_times": {"this_property": ["r²SCAN single point with band energies, 7 runs (30 atoms, 400 k-points, spin-polarised): from 44 s (bands at 30 k-points) to 2.4 min (bands at 320 k-points) on 16 vCPUs (AMD EPYC), summing to 11 min.", "BoltzTraP2, band interpolation and Boltzmann transport, 4 runs (30 atoms, 10 bands): from 2 s (30 irreducible k-points) to 5 s (312 irreducible k-points) on 4 vCPUs (AMD EPYC), summing to 13 s.", "Together these used 3.0 vCPU-hours."]}}